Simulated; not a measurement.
{"conductor": "Ru2Al3 (Os2Al3 type)", "space_group": "I4/mmm (139)", "shape": "a free-standing wire along [100]", "atoms_in_the_bare_cut's_repeat": "Al4Ru3", "nominal_diameter_nm_at_r²SCAN's_lattice": 0.63, "series": ["The wires of Ru2Al3 (Os2Al3 type) along [100]"], "about": "The ballistic conductance counts the channels that are open along the current, with the atoms at rest. It's the most that this perfect periodic structure could pass, with ideal contacts, and isn't a resistivity: a real line conducts far less once it's longer than a mean free path, and roughness can scatter its surface's states most.", "method": "Plane-wave PAW DFT in VASP, in r²SCAN, PBEsol, RPBE and PBEsol+SOC, at 450 eV, with the datasets Al and Ru_pv, about 11 Å of vacuum and no dipole correction. The structure is r²SCAN's, and in PBEsol and RPBE it's scaled evenly to that method's own bulk volume, without being relaxed again. PBEsol+SOC adds spin–orbit coupling to PBEsol's converged potential from a run with no spin, without further self-consistency. The self-consistent run, which gives the work function, has a Gaussian smearing of 0.06 eV, and k-points that span 60 Å or more. In its fixed potential we took the bands and their slopes at 81 k-points in r²SCAN, on a mesh that is 4 times as fine near the Fermi level. Our own script then continued each level linearly across its cell of that mesh, found the chemical potential at 300 K, and averaged the number of open channels over the electrons' energies. The bulk's values are calculated likewise, along the same direction. The nominal diameter and cross-section are those of a cylinder that holds the conductor's atoms at the bulk's mean volume for an atom. The excess energy is at 0 K, over as much of the bulk crystal as its atoms make, with the rest as Ru metal. That is a lower bound, as the conductor may form a richer compound before it can stand beside that element. 1 fΩ m² is 10⁻¹⁵ Ω m², and one quantum is 77.5 µS.", "structure_found_by": "Of the round cuts of about this diameter through the crystal, we took the one that breaks the fewest bonds for its girth and keeps near the formula, by a count of bonds and not by DFT. It keeps r²SCAN's bulk lattice along its axis, in the shortest repeat. PBEsol relaxed all its atoms, both as cut and from a shaken start with no symmetry. The shaken one ended no lower, to within 4 meV, so r²SCAN then relaxed the other. Longer repeats and other packings weren't searched, so it needn't be the lowest form, and a real wire might reconstruct or break up. r²SCAN's relaxation has 0.1 eV of smearing, and k-points that span 80 Å or more. With those it also tried a start with parallel moments and one with mixed signs. The cell is 0.023 eV lower with moments, so it was relaxed again with them, and the other methods start from those. Each method's final run also started from larger moments, whose state is taken, with no further relaxation, if it's over 3 meV lower. r²SCAN was also searched again with its final run's settings, from parallel and mixed moments, and the lowest settled state is taken if it's over 3 meV lower, in that method alone and with no further relaxation. Another magnetic order may be lower still.", "tests": "Our sums gave free electrons' exact conductance within 1% in one, two and three dimensions, but they can miscount at a node or a small gap, usually upwards, unless the mesh there is very fine. Several metals' bulk conductances are within about 1% of those that a second code, our DFT code, gave by another method, and CoSi's and CuAl2's within 3%. A finer mesh moved most tested bulks' by at most about 1%. In six wires, of Cu, Ru, Mo, NiAl, CoSi and NbAs, a cutoff of 600 eV, 5 Å more vacuum or denser k-points in the self-consistent run moved r²SCAN's conductance by at most 1.3%, its excess energy by 0.2% and its work function by 0.09 eV (2%). Two other settings matter more. ", "lab_check": "The conductance hasn't been checked against measurements. The work functions missed our check, on 24 clean faces of ten elements, in films of 1.5 nm or more, against Derry, Kern and Worth's recommended values (as arXiv:1902.07811 quotes them). On average r²SCAN's were 0.28 eV (5.9%) off, PBEsol's 0.20 eV (4.2%) and RPBE's 0.41 eV (8.7%), mostly too low, where our mark was 5%. Their changes between faces were 38 to 43% off, against a mark of 35%, though about 89% had the right sign.", "doubts": ["Some of these results are doubtful; see the notes after them."], "results": {"r²SCAN": {"ballistic_conductance_along": {"[100]": {"in_quanta_of_2e2_over_h": 3.68, "per_area_of_the_cross_section_per_fOhm_m2": 0.928, "the_bulk's_per_fOhm_m2": 0.488, "over_the_bulk's": 1.9, "quanta_with_the_chemical_potential_shifted_by_eV": {"-0.2": 5.69, "-0.1": 5.01, "+0.1": 3.23, "+0.2": 2.85}, "percent_in_the_up_spin": 43, "conductivity_over_the_bulk's_if_all_states_had_one_lifetime": 1.11}}, "density_of_states_at_the_chemical_potential_per_eV_and_atom_of_the_conductor": 0.62, "the_bulk's_density_of_states": 0.234, "work_function_eV": 3.88, "excess_energy_eV_per_atom": 1.415, "excess_energy_per_nominal_surface_J_m2": 2.62, "moments_in_the_atoms'_spheres_muB": {"least": 0.0, "most": 0.12, "sum": 0.41}}, "PBEsol": {"lengths_scaled_by": 0.9988, "ballistic_conductance_along": {"[100]": {"in_quanta_of_2e2_over_h": 4.1, "per_area_of_the_cross_section_per_fOhm_m2": 1.04, "the_bulk's_per_fOhm_m2": 0.493, "over_the_bulk's": 2.11, "quanta_with_the_chemical_potential_shifted_by_eV": {"-0.2": 6.75, "-0.1": 5.28, "+0.1": 2.8, "+0.2": 2.98}, "percent_in_the_up_spin": 45, "conductivity_over_the_bulk's_if_all_states_had_one_lifetime": 1.03}}, "density_of_states_at_the_chemical_potential_per_eV_and_atom_of_the_conductor": 1.13, "the_bulk's_density_of_states": 0.255, "work_function_eV": 3.93, "excess_energy_eV_per_atom": 1.461, "excess_energy_per_nominal_surface_J_m2": 2.72, "moments_in_the_atoms'_spheres_muB": {"least": 0.0, "most": 0.06, "sum": 0.18}}, "RPBE": {"lengths_scaled_by": 1.0128, "ballistic_conductance_along": {"[100]": {"in_quanta_of_2e2_over_h": 3.53, "per_area_of_the_cross_section_per_fOhm_m2": 0.866, "the_bulk's_per_fOhm_m2": 0.478, "over_the_bulk's": 1.81, "quanta_with_the_chemical_potential_shifted_by_eV": {"-0.2": 6.57, "-0.1": 5.21, "+0.1": 3.11, "+0.2": 3.0}, "percent_in_the_up_spin": 40, "conductivity_over_the_bulk's_if_all_states_had_one_lifetime": 0.899}}, "density_of_states_at_the_chemical_potential_per_eV_and_atom_of_the_conductor": 1.02, "the_bulk's_density_of_states": 0.265, "work_function_eV": 3.78, "excess_energy_eV_per_atom": 1.223, "excess_energy_per_nominal_surface_J_m2": 2.21, "moments_in_the_atoms'_spheres_muB": {"least": 0.0, "most": 0.09, "sum": 0.19}}, "PBEsol+SOC": {"lengths_scaled_by": 0.9988, "ballistic_conductance_along": {"[100]": {"in_quanta_of_2e2_over_h": 3.66, "per_area_of_the_cross_section_per_fOhm_m2": 0.924, "the_bulk's_per_fOhm_m2": 0.491, "over_the_bulk's": 1.88, "quanta_with_the_chemical_potential_shifted_by_eV": {"-0.2": 5.83, "-0.1": 5.42, "+0.1": 2.99, "+0.2": 3.0}, "conductivity_over_the_bulk's_if_all_states_had_one_lifetime": 0.917}}, "density_of_states_at_the_chemical_potential_per_eV_and_atom_of_the_conductor": 1.15, "the_bulk's_density_of_states": 0.257}}, "agreement_on_the_conductance_per_area": {"[100]": {"range_across_methods_as_percent_of_their_mean": 18, "it_is": "above the bulk's in every method"}}, "inside_the_wire": {"about": "In r²SCAN. The shares of the conductance along [100] weigh each state by its projections on the atoms' spheres, which favour d orbitals.", "a_bond_joins_atoms_of_the_ideal_cut_within_A": 3.18, "percent_of_the_bulk's_bonds_lost": 41, "mean_change_in_a_bond's_length_percent": -2.6, "widest_distance_across_between_nuclei_A": 4.5, "percent_of_atoms_that_lost_a_bond": 100, "percent_of_the_conductance_on_those": 100}, "structure_in_r²SCAN": {"repeat_A": [[3.076, 0.0, 0.0]], "currents'_directions": {"[100]": [1.0, 0.0, 0.0]}, "atoms_A": [["Ru", 1.538, 4.696, 7.692], ["Al", 0.0, 3.057, 6.07], ["Al", 0.0, 3.01, 8.772], ["Ru", 1.538, 1.707, 7.5], ["Al", 0.0, 5.759, 5.994], ["Ru", 1.538, 4.474, 4.704], ["Al", 0.0, 5.997, 8.978]], "their_moments_muB": [0.11, 0.0, 0.0, 0.16, 0.0, 0.16, 0.06]}, "notes_on_the_results": {"doubts": ["It has moments in r²SCAN, unlike the bulk in these runs. r²SCAN tends to overestimate a metal's moments, so they may be too large or spurious.", "Its moments gain only 23 meV, on few k-points, and weren't checked on denser ones, which removed some such gains in other wires.", "PBEsol's state has some spin, which PBEsol+SOC leaves out, so their difference needn't have the size, or even the sign, of spin–orbit coupling's own effect."]}, "run_times": ["r²SCAN relaxation of a bulk crystal, in VASP, 4 runs (2 to 5 atoms): 24 to 888 s each on 16 vCPUs (AMD EPYC, Intel Xeon).", "r²SCAN bands of a bulk crystal, in VASP (5 atoms): 6,323 s on 32 vCPUs (AMD EPYC).", "PBEsol relaxation of a bulk crystal, in VASP, 4 runs (2 to 5 atoms): 9 to 304 s each on 16 vCPUs (AMD EPYC, Intel Xeon).", "PBEsol bands of a bulk crystal, in VASP (5 atoms): 2,374 s on 32 vCPUs (AMD EPYC).", "RPBE relaxation of a bulk crystal, in VASP, 4 runs (2 to 5 atoms): 18 to 398 s each on 16 vCPUs (AMD EPYC, Intel Xeon).", "RPBE bands of a bulk crystal, in VASP (5 atoms): 2,535 s on 32 vCPUs (AMD EPYC).", "PBEsol bands with spin–orbit coupling of a bulk crystal, in VASP (5 atoms): 25,404 s on 32 vCPUs (AMD EPYC).", "PBEsol relaxation of a wire, in VASP, 2 runs (7 atoms): 81 to 105 s each on 16 vCPUs (AMD EPYC).", "r²SCAN relaxation of a wire, in VASP, 2 runs (7 atoms): 123 to 432 s each on 16 vCPUs (AMD EPYC).", "r²SCAN single point of a wire, in VASP, 5 runs (7 atoms): 187 to 366 s each on 16 vCPUs (AMD EPYC).", "r²SCAN bands of a wire, in VASP (7 atoms): 748 s on 16 vCPUs (Intel Xeon).", "r²SCAN single point of a bulk crystal, in VASP, 2 runs (2 to 5 atoms): 54 to 1,617 s each on 16 vCPUs (AMD EPYC, Intel Xeon).", "PBEsol bands of a wire, in VASP (7 atoms): 424 s on 16 vCPUs (AMD EPYC).", "PBEsol single point of a wire, in VASP (7 atoms): 86 s on 16 vCPUs (AMD EPYC).", "PBEsol single point of a bulk crystal, in VASP, 2 runs (2 to 5 atoms): 17 to 467 s each on 16 vCPUs (AMD EPYC, Intel Xeon).", "RPBE bands of a wire, in VASP (7 atoms): 655 s on 16 vCPUs (AMD EPYC).", "RPBE single point of a wire, in VASP (7 atoms): 71 s on 16 vCPUs (AMD EPYC).", "RPBE single point of a bulk crystal, in VASP, 2 runs (2 to 5 atoms): 26 to 1,191 s each on 16 vCPUs (AMD EPYC, Intel Xeon).", "PBEsol bands with spin–orbit coupling of a wire, in VASP (7 atoms): 642 s on 16 vCPUs (AMD EPYC)."]}